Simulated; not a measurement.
{"formula": "CsKVCl6", "space_group": "Cm", "property": "effective masses", "method": {"name": "r²SCAN+U+rVV10 without spin–orbit coupling or phonons, as the bare bands' conductivity masses, averaged over each edge's carriers at 300 K", "program": "The DFT code and BoltzTraP2 26.3.1"}, "notes": ["A carrier's mass is the harmonic mean over directions.", "The distance to the next band is the least at one k-point, among the states within 0.1 eV of the edge.", "A density-of-states mass is that of one band with both spins which would hold as many carriers.", "The moments are held in their order, which a real crystal may have lost at 300 K. Another order, even of nearly the same energy, can halve or double a heavy mass.", "These masses can depend strongly on the U, and with the same U two codes differed by a quarter in one of our tests. Real carriers in such a crystal may hop as small polarons, which are left out.", "Coordinates of k are in the reciprocal axes of the conventional cell.", "The remaining notes are on the crystal's structure and ground state.", "In our tests on five chlorides and bromides, the gap in r²SCAN with a U was up to 1.5 eV too narrow.", "r²SCAN+U+rVV10 can choose the wrong magnetic order, or give one to a crystal that really has none.", "A U can give moments to a compound with one d electron that really has none, as it does the metal SrVO₃, and VO₂, whose ions really pair.", "With a U, an order of the d orbitals can distort a crystal far more than it really does."], "caution": "Some of these results are doubtful; see the notes after them.", "structure": {"cell": {"a": 12.059, "b": 6.865, "c": 5.806, "beta": 90.19}, "sites": [["Cs", "2a", 0, 0, 0], ["K", "2a", 0.338, 0, 0.4927], ["V", "2a", 0.6685, 0, 0.2723], ["Cl", "2a", 0.5074, 0, 0.045], ["Cl", "2a", 0.8276, 0, 0.5012], ["Cl", "4b", 0.0904, 0.2625, 0.502], ["Cl", "4b", 0.2468, 0.2613, 0.0439]], "relaxed_in": "r²SCAN+U+rVV10 (U = 1 eV on V)", "starting_structure": "a calculated one from the Alexandria database"}, "values": {"electron_mass_mₑ": 3.6, "electron_masses_by_direction_mₑ": {"along b": 1.6, "along c": 6.7, "along a": 18}, "electron_density_of_states_mass_mₑ": 2.8, "effective_density_of_conduction_states_at_300_K_per_cm3": 1.2e+20, "conduction_bottom_at": "zone-boundary point k = (1, 0, 0)", "distance_to_the_next_conduction_band_of_its_spin_eV": 0.06, "distance_to_the_conduction_bottom_of_the_other_spin_eV": 0.85, "hole_mass_mₑ": 3.4, "hole_masses_by_direction_mₑ": {"at 4° from c": 2.9, "at 4° from the normal to the bc plane": 3.4, "along b": 3.9}, "hole_density_of_states_mass_mₑ": 2.0, "effective_density_of_valence_states_at_300_K_per_cm3": 7.1e+19, "valence_top_at": "zone-boundary point k = (1, 0, 0)", "distance_to_the_next_valence_band_of_its_spin_eV": 0.45, "distance_to_the_valence_top_of_the_other_spin_eV": 0.48}, "ground_state": {"method": "r²SCAN+U+rVV10", "program": "dft", "energy_above_hull_meV_per_atom": 28, "magnetic_order": "ferromagnetic", "kind_of_order_is_decided_in_this_method": false}, "notes_on_the_results": {"notes": ["The gap of these bands, 0.87 eV, is well under HSE06's, 2.20, but HSE06 can overstate the gaps of such compounds, so either may be the nearer.", "The remaining notes are on the crystal's structure and ground state.", "The crystal's relaxation moved far from the starting structure.", "The crystal's relaxation began in space group P312 with 9 atoms in the primitive cell, and didn't keep that symmetry.", "The magnetic order is undecided, since the lowest states are too close to rank with confidence.", "The gap depends on the order: in r²SCAN+U+rVV10 and on the same k-points, another state, with opposed spins and no net moment, has a gap that is 0.13 eV wider."], "on_the_method": {"known_error": "We have no test on magnets or on bands as narrow as its electrons' and holes', whose masses depend strongly on the functional and the U, and whose real carriers often hop as small polarons."}}, "run_times": {"this_property": ["r²SCAN+U+rVV10 single point with band energies, 5 runs (9 atoms, 192 k-points, spin-polarised): from 35 s (bands at 110 k-points) to 68 s (bands at 280 k-points) on 16 vCPUs (Intel Xeon), summing to 4.2 min.", "BoltzTraP2, band interpolation and Boltzmann transport (9 atoms, 5 bands, 551 irreducible k-points): 6 s on 4 vCPUs (AMD EPYC).", "Together these used 67 vCPU-minutes."]}}